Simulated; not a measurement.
{"formula": "LaInWO6", "space_group": "P-31c", "property": "large polarons", "method": {"name": "r²SCAN, by Fröhlich's model and Feynman's solution of it, from the band masses, the Born charges and the vibrations at Γ", "program": "dft", "known_error": "In our tests on six simple semiconductors and halides, the electrons' coupling lay within 20% of the value that follows from measurements in five (listed by Devreese, arXiv:cond-mat/0004497) and was half of it in CuCl (whose measured phonon we took from memory), and holes, edges of d or f bands and compounds of Pb, Bi or Po weren't tested."}, "notes": ["Spin–orbit coupling is left out. Where an edge is made of the levels of In or W, other than s levels, it can change that carrier's mass severalfold, and the other values change with the mass.", "Masses are in electron masses, at the polar phonons' energy from each band edge, and α is the Fröhlich coupling. The model leaves out short-range forces, which can trap a carrier whatever its α.", "Here k is in the reciprocal vectors of the cell that is given.", "The remaining notes are on the crystal's structure and ground state.", "In a wide-gap oxide of Ti, V, Nb, Ta, Mo or W, the gap in r²SCAN is typically 0 to 15% below the measured edge of absorption, by our tests."], "values": {"electron_frohlich_coupling": 2.96, "electron_polaron_binding_meV": 188, "electron_polaron_mass_m_e": 1.6, "hole_frohlich_coupling": 5.48, "hole_polaron_binding_meV": 371, "hole_polaron_mass_m_e": null, "mean_longitudinal_polar_phonon_meV": 62}, "structure": {"cell": {"a": 5.408, "c": 10.158}, "sites": [["La", "2b", 0, 0, 0], ["In", "2c", "1/3", "2/3", 0.25], ["W", "2d", "2/3", "1/3", 0.25], ["O", "12i", 0.0318, 0.3835, 0.6419]], "relaxed_in": "r²SCAN", "starting_structure": "a calculated one from the Alexandria database"}, "ground_state": {"method": "r²SCAN", "program": "dft", "energy_above_hull_meV_per_atom": 97, "magnetic_order": "none"}, "notes_on_the_results": {"notes": ["ε∞ is 4.48 and ε₀ is 39.2, and 1/ε∞ − 1/ε₀, as a mean over directions, is 0.198. The longitudinal polar modes that screen most lie between 18 and 87 meV. One mean stands for them only roughly.", "Electrons, at Γ: the conductivity mass is 0.81, and α uses ⟨√m⟩² = 0.90. Summed over the polar modes, α is 2.96, and with a mean phonon of 61 meV the length √(ħ/2mω) is 8.3 Å. The polaron is bound by 188 meV, and its mass is 1.6. With the band's anisotropy, the coupling is taken to add to the polaron's mass as α = 3.27 would in a round band. By direction and band, the masses run from about 0.60 to 2.6 or more, so one mass stands for them only roughly.", "Holes, at a point near k = (0.34, 0.31, 0.48): the conductivity mass is 3.1, and α uses ⟨√m⟩² = 3.3. Summed over the polar modes, α is 5.48, and with a mean phonon of 62 meV the length √(ħ/2mω) is 4.3 Å. The polaron is bound by 371 meV, and its mass is 20. With the band's anisotropy, the coupling is taken to add to the polaron's mass as α = 5.93 would in a round band. The polaron's mass counts as no value, since at so strong a coupling it rises steeply with any error in α, and the carrier may trap itself."]}, "run_times": {"this_property": ["r²SCAN DFPT Γ-point phonons, permittivity and Born charges with their ground state (18 atoms, 48 k-points, further k-points of its own for the field's response): 33 s on 16 vCPUs (AMD EPYC).", "r²SCAN single point with band energies, 2 runs (18 atoms, 48 k-points): 5 s (bands at 56 k-points) and 12 s (bands at 197 k-points) on 16 vCPUs (AMD EPYC).", "r²SCAN single point with band energies, 4 runs (18 atoms, 48 k-points): from 10 s to 13 s (both of those: bands at 1 k-point) on 4 vCPUs (Intel Xeon), summing to 45 s.", "Together these used 16 vCPU-minutes."]}}